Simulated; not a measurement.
{"formula": "FePt2", "space_group": "I4/mmm", "property": "electric field gradients and quadrupole couplings", "method": {"name": "r²SCAN", "program": "dft", "known_error": "These runs use the DFT code's usual PAW data, as the ground state did."}, "notes": ["The gradients are for atoms at rest. Vzz is the tensor's principal value of largest size.", "Spin–orbit coupling is left out, which can move the gradients at and beside Pt. In our tests it moved some heavy elements' by next to nothing, and Bi's in Bi₂Se₃ by over half.", "We haven't compared a gradient at Pt with measurement, so the known error doesn't cover it.", "The gradients are those of the magnetic state, whose order, uneven filling of the orbitals or slight distortion can give a site a gradient or an asymmetry that the structure's symmetry forbids. Where it makes a site's atoms differ, the largest is given.", "The remaining notes are on the crystal's structure and ground state.", "r²SCAN puts the magnetic metals Cr, Fe and Co too low in energy beside many of their compounds, so one that has been made can seem unstable, most of all where that element is among its competing phases.", "r²SCAN can give a metal moments that are too large, or that the real one lacks, and can choose the wrong order."], "caution": "Some of these results are doubtful; see the notes after them.", "structure": {"cell": {"a": 2.748, "c": 11.419}, "sites": [["Fe", "2a", 0, 0, 0], ["Pt", "4e", 0, 0, 0.3425]], "relaxed_in": "r²SCAN", "starting_structure": "a calculated one from the Alexandria database"}, "values": {"sites": {"Fe": {"Vzz_1e21_V_per_m2": 2.06, "asymmetry": 0.0}, "Pt": {"Vzz_1e21_V_per_m2": 7.36, "asymmetry": 0.0, "Vzz_axis": "along c"}}}, "ground_state": {"method": "r²SCAN", "program": "dft", "energy_above_hull_meV_per_atom": 4, "magnetic_order": "ferromagnetic", "kind_of_order_is_decided_in_this_method": null}, "notes_on_the_results": {"notes": ["At Pt, a coarser mesh of k-points changes the gradient by 9%.", "By Löwdin's projections in the DFT code, Pt's d orbitals hold 9.05 electrons, and dxy + dx²−y² − (dxz + dyz)/2 − dz² is −0.04, with z along the axis of Vzz. These counts move charge from anions to cations, so they compare only between sites with like neighbours, and to about 0.03 electron. A positive imbalance makes Vzz more positive, but uneven p orbitals, which aren't counted, often outweigh it.", "The gradient at Pt is what is left of large parts that cancel.", "At Fe, a coarser mesh of k-points may change the gradient by up to a quarter, or by 0.04 × 10²¹ V/m² where it is small.", "The remaining notes are on the crystal's structure and ground state.", "The crystal's relaxation began in space group C2/m with 6 atoms in the primitive cell, and ended within 0.03 Å of the higher symmetry of space group I4/mmm.", "The magnetic order is undecided, since an order that lay near or below parallel spins in rougher runs has no final run on this structure.", "We don't give a verdict on whether the magnetic order is decided, which is in doubt."]}, "run_times": {"this_property": ["r²SCAN single point with electric field gradients (12 atoms, 1,152 k-points, spin-polarised): 89 s on 16 vCPUs (Intel Xeon).", "r²SCAN single point with electric field gradients on a coarser k-mesh as a check (12 atoms, 486 k-points, spin-polarised): 1.8 min on 16 vCPUs (Intel Xeon).", "r²SCAN single point (12 atoms, 486 k-points, spin-polarised): 98 s on 16 vCPUs (Intel Xeon).", "Together these used 78 vCPU-minutes."]}}